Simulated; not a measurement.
{"formula": "HfZrC2", "space_group": "P4/mmm", "property": "Bader charges", "method": {"name": "r²SCAN, with Bader's analysis of the density", "program": "our DFT code", "known_error": "In our tests on over 100 crystals, our DFT code's and VASP's mean charges of an element differed by 0.01 e in the median, and by about 0.3 e at most, in perchlorates, where our DFT code's match a calculation with all the electrons."}, "notes": ["A Bader charge is not an oxidation state: in a salt it's usually smaller, and in an alloy it also counts how the atoms share the space.", "Our own script averages the atoms' charges, and gives any maximum of the density on a bond between two like atoms of a non-metal or metalloid to those atoms.", "Electrons between the atoms, as in an electride, count as an atom's unless the density has a maximum there.", "The values leave out spin–orbit coupling."], "structure": {"cell": {"a": 3.306, "c": 4.676}, "sites": [["Hf", "1a", 0, 0, 0], ["Zr", "1d", 0.5, 0.5, 0.5], ["C", "1b", 0, 0, 0.5], ["C", "1c", 0.5, 0.5, 0]], "relaxed_in": "r²SCAN", "starting_structure": "a calculated one from the Materials Project"}, "values": {"mean_charges_e": {"Hf": 2.06, "Zr": 2.01, "C": -2.03}, "mean_basin_volumes_Å3": {"Hf": 11.3, "Zr": 11.3, "C": 14.3}}, "ground_state": {"method": "r²SCAN", "program": "our DFT code", "energy_above_hull_meV_per_atom": 5, "magnetic_order": "none"}, "run_times": {"this_property": ["Our DFT code, r²SCAN single point with Bader charges (4 atoms, 3,920 k-points): 19 s on 4 vCPUs (AMD EPYC)."]}}